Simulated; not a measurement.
{"formula": "RbAgSnBr4", "space_group": "P2_1/m", "property": "relaxed structure and formation energy", "method": {"name": "r²SCAN+rVV10", "program": "dft"}, "notes": ["DFT took every step of the relaxation. No distortion of lower symmetry was looked for, except any that an order of spins or orbitals brings, so the crystal may be unstable against one.", "The values with spin–orbit coupling rest on a further run, with no atom moved. All the others leave it out.", "The hull is built from a list of measured and predicted phases of these elements, in the same method. Most of those were relaxed by a learned potential and then loosely by DFT, which in a few left the potential's cell as it was.", "In our tests the cohesive energies of 22 transition metals missed by 0.4 eV per atom on average, and a compound carries its elements' errors in proportion.", "A label such as Br1 counts that element's sites, in the structure's order.", "The formation energy is relative to bcc Rb, fcc Ag, grey Sn and solid Br₂.", "Our list of phases has no other structure of this formula, so none was compared.", "r²SCAN+rVV10 puts Cu's and Ag's filled d levels too high, so such a compound's gap is typically 1 to 2 eV too narrow, and can close."], "caution": "Some of these results are doubtful; see the notes after them.", "structure": {"cell": {"a": 7.017, "b": 7.141, "c": 9.475, "beta": 108.8}, "sites": [["Rb", "2e", 0.2111, 0.25, 0.0568], ["Ag", "2e", 0.7408, 0.25, 0.6635], ["Sn", "2e", 0.2507, 0.25, 0.6088], ["Br", "2e", 0.5391, 0.25, 0.3847], ["Br", "2e", 0.5771, 0.25, 0.8813], ["Br", "4f", 0.0481, 0.5081, 0.7303]], "relaxed_in": "r²SCAN+rVV10", "before_relaxation": {"source": "a calculated one from the Alexandria database", "space_group": "P2_1/m", "cell": {"a": 7.329, "b": 8.072, "c": 9.28, "beta": 107.3}, "sites": [["Rb", "2e", 0.2179, 0.25, 0.0476], ["Ag", "2e", 0.7782, 0.25, 0.673], ["Sn", "2e", 0.2018, 0.25, 0.5432], ["Br", "2e", 0.496, 0.25, 0.4049], ["Br", "2e", 0.5142, 0.25, 0.8272], ["Br", "4f", 0.0152, 0.5131, 0.7214]]}}, "values": {"formation_energy_eV_per_atom": -1.005, "energy_above_hull_meV_per_atom": 79, "cohesive_energy_eV_per_atom": 2.92, "band_gap_eV": 3.12, "gap_is_direct": false, "least_direct_gap_eV": 3.17, "density_g_per_cm3": 4.67, "volume_Å3_per_atom": 32.1, "magnetic_order": "none", "formation_energy_with_spin_orbit_eV_per_atom": -0.998, "band_gap_with_spin_orbit_eV": 3.05, "least_direct_gap_with_spin_orbit_eV": 3.1, "dimensions_of_bonding": 3, "is_polar": false, "nearest_neighbours_Å": {"Ag–Br": 2.56, "Sn–Br": 2.79, "Rb–Br": 3.22}, "neighbours": {"Rb": "9 Br at 3.22 to 4.22 Å and 1 Ag at 4.10 Å", "Ag": "4 Br (1 at 2.56, 1 at 2.67 and 2 at 2.75 Å) and 1 Sn at 3.31 Å [AgBr₄, with angles of 84, 109, 112 and 124°]", "Sn": "4 Br (2 at 2.79, 1 at 2.85 and 1 at 3.37 Å) and 1 Ag at 3.31 Å [SnBr₄, with angles of 83, 90, 96 and 138°; 2 more Br at 3.65 Å]", "Br1": "1 Ag at 2.56 Å, 1 Rb at 3.22 Å and 1 Sn at 3.37 Å", "Br2": "1 Ag at 2.67 Å, 1 Sn at 2.85 Å (Ag–Br–Sn 74°) and 4 Rb (1 at 3.48, 2 at 3.84 and 1 at 4.22 Å)", "Br3": "1 Ag at 2.75 Å, 1 Sn at 2.79 Å (Ag–Br–Sn 86°) and 2 Rb at 3.46 and 3.57 Å"}, "lowest_mixture_of_other_formulas": [{"formula": "Rb2SnBr6", "space_group": "Fm-3m", "share_of_atoms": 0.429, "formation_energy_eV_per_atom": -1.399, "structure_is_from": "the Materials Project"}, {"formula": "RbSn2Br5", "space_group": "I4/mcm", "share_of_atoms": 0.381, "formation_energy_eV_per_atom": -1.161, "structure_is_from": "the Materials Project"}, {"formula": "AgBr", "space_group": "Fm-3m", "share_of_atoms": 0.095, "formation_energy_eV_per_atom": -0.436, "structure_is_from": "the Materials Project"}, {"formula": "Ag", "share_of_atoms": 0.095}], "energy_above_that_mixture_meV_per_atom": 79, "lower_form_from_a_second_start": {"space_group": "P2_1/m", "cell": {"a": 6.588, "b": 7.329, "c": 10.99, "beta": 122.3}, "sites": [["Rb", "2e", 0.3416, 0.25, 0.0507], ["Ag", "2e", 0.7425, 0.25, 0.687], ["Sn", "2e", 0.1819, 0.25, 0.4893], ["Br", "2e", 0.5118, 0.25, 0.4011], ["Br", "2e", 0.7318, 0.25, 0.9153], ["Br", "4f", 0.0995, 0.5011, 0.7183]]}}, "notes_on_the_results": {"notes": ["The crystal's relaxation moved far from the starting structure.", "Through its 4 Br, Ag shares edges with 2 Sn. Through its 4 Br, Sn shares edges with 2 Ag. That count leaves out Rb.", "Started from a learned potential's guess instead, DFT relaxes the crystal into another form, with space group P2_1/m and 32.04 Å³ per atom, which is 22 meV per atom lower, and which the energy above the hull doesn't count.", "Neighbours in that form: Rb has 9 Br at 3.39 to 3.74 Å. Ag has 4 Br (1 at 2.55, 1 at 2.66 and 2 at 2.86 Å) and 1 Sn at 3.13 Å [AgBr₄, with angles of 80, 93, 110 and 150°]. Sn has 5 Br (2 at 2.73, 1 at 2.81 and 2 at 3.39 Å) and 1 Ag at 3.13 Å [3 more Br at 3.98 to 4.04 Å]. Br1 has 1 Ag at 2.66 Å, 1 Sn at 2.81 Å (Ag–Br–Sn 70°) and 1 Rb at 3.39 Å. Br2 has 1 Ag at 2.55 Å and 4 Rb (1 at 3.46, 1 at 3.59 and 2 at 3.74 Å). Br3 has 2 Sn at 2.73 and 3.39 Å, 1 Ag at 2.86 Å and 2 Rb at 3.61 and 3.65 Å. The shortest Rb–Ag distance is 3.83 Å.", "The other values and the later notes are of the crystal, and not of that form.", "No moments survive from a start with parallel spins.", "The band gap is indirect, from the zone-boundary point k = (0.5, 0, 0) to a point near k = (0.26, 0, −0.03). At their nearest, the two edges' k-points lie 0.24 Å⁻¹ apart. The least direct gap lies at a point near k = (0.36, 0, −0.08). Here k is in the reciprocal axes of the conventional cell."], "on_the_method": {"known_error": "On compounds with a large volume per atom in our tests, it missed measured formation enthalpies by 0.06 eV per atom and volumes by 1.7% on average. Its competing phases and elements may have used any of our builds. Put on one zero, their energies agreed within 0.13 meV per atom in nine of ten, but about one magnetic run in fifty ended in another state."}}, "run_times": {"relaxation_and_ground_state": ["The learned potential PET-MAD, first guess at the structure, which DFT may not use (14 atoms): 18 s on 4 vCPUs (AMD EPYC).", "r²SCAN+rVV10 single point, 2 runs (14 atoms): 13 s (18 k-points) and 23 s (24 k-points, spin-polarised) on 4 vCPUs (Intel Xeon).", "r²SCAN+rVV10 single point, 3 runs (14 atoms): from 5 s (96 k-points) to 11 s (24 k-points, spin-polarised) on 16 vCPUs, summing to 25 s.", "r²SCAN+rVV10 relaxation, 5 runs (14 atoms): from 5 s (24 k-points, 2 steps) to 27 s (24 k-points, 13 steps) on 16 vCPUs (Intel Xeon), summing to 65 s.", "r²SCAN+rVV10 single point with band energies, 2 runs (14 atoms, 24 k-points): 13 s (bands at 22 k-points) and 18 s (bands at 77 k-points) on 16 vCPUs (Intel Xeon).", "r²SCAN+rVV10 single point with band energies (14 atoms, 24 k-points, bands at 10 k-points): 18 s on 4 vCPUs (Intel Xeon).", "r²SCAN+rVV10+SOC single point with band energies (14 atoms, 18 k-points, bands at 14 k-points): 16 s on 16 vCPUs (Intel Xeon).", "Together these used 41 vCPU-minutes."]}}